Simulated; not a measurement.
{"formula": "Tl3CeBr7", "space_group": "Cm", "property": "electric field gradients and quadrupole couplings", "method": {"name": "r²SCAN+rVV10", "program": "dft", "known_error": "In our tests on 74 crystals, 83 quadrupole couplings of various elements lay typically 10% from the measured ones, and within 25% four times in five, though small ones can be far off."}, "notes": ["The gradients are for atoms at rest. Vzz is the tensor's principal value of largest size. A coupling is the size of eQVzz/h, for the isotope's tabulated quadrupole moment Q (Stone, IAEA, INDC(NDS)-0833, 2021). A site's number counts its element's sites in the structure's order.", "Spin–orbit coupling is left out, which can move the gradients at and beside Tl and Ce. In our tests it moved some heavy elements' by next to nothing, and Bi's in Bi₂Se₃ by over half.", "We haven't compared a gradient at Tl1 and Tl2 with measurement, so the known error doesn't cover it.", "The remaining notes are on the crystal's structure and ground state.", "r²SCAN leaves the 4f electron of trivalent Ce at the Fermi level, which can make an insulator a metal. A partly filled 4f shell has several states in r²SCAN, and a calculation can end in one that is up to 0.1 eV per atom above the lowest.", "Without spin–orbit coupling, the gap in r²SCAN+rVV10 of a halide of Tl or Pb is typically about 10% too narrow.", "With spin–orbit coupling a gap in r²SCAN+rVV10 is usually too narrow, so it needn't be nearer the real one than the gap without."], "caution": "Some of these results are doubtful; see the notes after them.", "structure": {"cell": {"a": 11.193, "b": 9.62, "c": 8.896, "beta": 127.16}, "sites": [["Tl", "2a", 0, 0, 0], ["Tl", "4b", 0.0121, 0.2976, 0.6142], ["Ce", "2a", 0.571, 0, 0.1714], ["Br", "2a", 0.3546, 0, 0.2357], ["Br", "2a", 0.731, 0, 1.0241], ["Br", "2a", 0.8886, 0, 0.5339], ["Br", "4b", 0.1278, 0.229, 0.3411], ["Br", "4b", 0.3737, 0.1825, 0.8565]], "relaxed_in": "r²SCAN+rVV10", "starting_structure": "a calculated one from the Alexandria database"}, "values": {"sites": {"Tl1": {"Vzz_1e21_V_per_m2": -4.13, "asymmetry": 0.63}, "Tl2": {"Vzz_1e21_V_per_m2": -6.6, "asymmetry": 0.56}, "Ce": {"Vzz_1e21_V_per_m2": 3.17, "asymmetry": 0.55}, "Br1": {"Vzz_1e21_V_per_m2": -9.9, "asymmetry": 0.63, "Vzz_axis": "along b", "isotope": "79Br", "quadrupole_coupling_size_MHz": 73.9, "highest_NQR_line_MHz": 39.3}, "Br2": {"Vzz_1e21_V_per_m2": 11.1, "asymmetry": 0.02, "Vzz_axis": "towards a neighbouring Ce", "isotope": "79Br", "quadrupole_coupling_size_MHz": 83.1, "highest_NQR_line_MHz": 41.5}, "Br3": {"Vzz_1e21_V_per_m2": -9.4, "asymmetry": 0.83, "Vzz_axis": "at 86° to its shortest bond (to Ce)", "isotope": "79Br", "quadrupole_coupling_size_MHz": 70.2, "highest_NQR_line_MHz": 38.9}, "Br4": {"Vzz_1e21_V_per_m2": 8.35, "asymmetry": 0.99, "isotope": "79Br", "quadrupole_coupling_size_MHz": 62.3, "highest_NQR_line_MHz": 35.9}, "Br5": {"Vzz_1e21_V_per_m2": 10.3, "asymmetry": 0.99, "isotope": "79Br", "quadrupole_coupling_size_MHz": 77.1, "highest_NQR_line_MHz": 44.4}}}, "ground_state": {"method": "r²SCAN+rVV10", "program": "dft", "energy_above_hull_meV_per_atom": 62, "magnetic_order": "none"}, "notes_on_the_results": {"notes": ["By Löwdin's projections, Br1's p orbital along the axis of Vzz holds 1.83 electrons, and the two across it 1.72 each on average; Br2's p orbital along the axis of Vzz holds 1.66 electrons, and the two across it 1.81 each on average; Br5's p orbital along the axis of Vzz holds 1.69 electrons, and the two across it 1.81 each on average. These counts move charge from anions to cations, so they compare only between sites with like neighbours, and to about 0.03 electron. In our tests an imbalance of under 0.2 electron followed the gradient poorly.", "Where the asymmetry is near 1, Vzz's sign and axis say little.", "The remaining notes are on the crystal's structure and ground state.", "The crystal's relaxation moved far from the starting structure.", "Its Ce comes out tetravalent, with no moment, which is doubtful in a compound without N, O, F or Cl: in our tests Ce was trivalent in all 30 such compounds that had a gap and a measured structure, though most of their formulas ask for that. So the real crystal, if it exists, may have moments on Ce, and then a narrower gap or none, whatever the method's usual error."]}, "run_times": {"this_property": ["r²SCAN+rVV10 single point with electric field gradients (11 atoms, 100 k-points): 13 s on 16 vCPUs (AMD EPYC).", "r²SCAN+rVV10 single point (11 atoms, 100 k-points): 37 s on 16 vCPUs (Intel Xeon).", "Together these used 13 vCPU-minutes."]}}